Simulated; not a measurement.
{"material": "amorphous La₂Ti₂O₇ on GaN", "family": "amorphous insulators on GaN and silicon carbide", "design": {"channel": "GaN", "host": "Ti", "guest": "La", "share": 0.5, "nitrogen": 0}, "what": "one periodic stack of amorphous La₂Ti₂O₇ and GaN(0001), with two interfaces", "formula": "Ga120La18Ti18H18N120O72", "method": "Quenched from the melt with the learned potential PET-MAD, and partly relaxed in r²SCAN with the channel's inner planes held. The barriers use this stack's line-up, HSE06 edges for the channel, and dielectric-dependent PBE0 edges for the vibrating glass. The channel is two mirrored halves, whose backs are capped with hydrogen and face each other across a gap.", "check_against_measurements": {"summary": "Barriers for holes were compared with 18 photoemission values from three groups, mostly of simple oxides on GaN. A change of insulator within one group's values was 0.63 eV off, against 1.03 eV for predicting no change, but among the metal oxides alone it was hardly better than predicting no change. Barriers for electrons failed the same check (1.6 eV off, no better than no change), and oxynitrides, the interface's own dipole and the other properties are unchecked.", "properties": {"barrier for holes": {"bar": "missed, with an error in a change of 0.63 eV, where 0.5 was allowed and predicting no change gives 1.03", "least_change_taken_as_resolved": "0.65 eV"}}, "failed": {"barrier for electrons": "an error in a change of 1.63 eV, against a bar of 0.50 and 1.60 for predicting no change"}}, "known_limit": "Against 12 measured cases on GaN and SiC, ten of this method's conduction edges were within about 0.8 eV, as often high as low. MgO's was about 3 eV too low, and that of an oxide of Al and Ti 1.5 eV too high. So a change in the barrier for electrons between insulators was no better than predicting none.", "caveats": ["By our own rule, a cell is partly crystallised if its cations' strongest Bragg peak is over half a perfect crystal's. Glassy ones have 0.15 to 0.4 of it, and some lie between.", "The hybrid's gaps of these glasses can miss those of real films by about 2 eV either way. Silica's is 9.9 eV against a measured 8.9 (Afanas'ev and Stesmans, 2000), and MgO's barriers on GaN are 2.3 eV for holes and 0.1 for electrons, against a measured 1.2 and 2.8 (Supardan and colleagues, 2019)."], "against_photoemission": "This very pair wasn't compared. In the check's La₂O₃ on GaN, the barrier for holes is 0.97 eV below one group's measured value. In the check's TiO₂ on GaN, the insulator's conduction edge over the channel's valence edge is 0.53 eV above one group's measured value, and the barrier for holes is 0.34 eV above one group's measured value. This design may miss by another amount.", "quench_ps": 13.8, "partly_crystallised": false, "strongest_bragg_peak_of_the_cations": 0.252, "barriers_ev": {"electrons": 1.47, "holes": 0.465}, "r2scan_gap_at_one_k_point_ev": 1.894, "largest_force_left_ev_angstrom": 0.309, "structure_from_learned_potential": {"lattice_angstrom": [[9.567, 5.524, 0.0], [-9.567, 5.524, 0.0], [0.0, 0.0, 45.831]], "sites_fractional": [["Ga", 0.0009, 0.4972, 0.6119], ["Ga", 0.1681, 0.8308, 0.608], ["Ga", 0.003, 0.9919, 0.6099], ["Ga", 0.1704, 0.3334, 0.6135], ["Ga", 0.3344, 0.6593, 0.6101], ["Ga", 0.3373, 0.1667, 0.6121], ["Ga", 0.5038, 0.4984, 0.6133], ["Ga", 0.6715, 0.8345, 0.6142], ["Ga", 0.5009, 0.996, 0.6098], ["Ga", 0.6703, 0.3367, 0.6137], ["Ga", 0.8349, 0.6648, 0.6127], ["Ga", 0.8291, 0.1654, 0.6132], ["N", 0.1681, 0.6626, 0.5973], ["N", 0.3347, 0.9999, 0.5975], ["N", 0.1692, 0.1653, 0.599], ["N", 0.3368, 0.4952, 0.5981], ["N", 0.5025, 0.8287, 0.5978], ["N", 0.5034, 0.3332, 0.5983], ["N", 0.6691, 0.6658, 0.5993], ["N", 0.8379, 0.0015, 0.5987], ["N", 0.665, 0.1678, 0.5987], ["N", 0.8346, 0.4995, 0.5982], ["N", 0.9996, 0.8259, 0.5964], ["N", 0.0012, 0.3298, 0.5991], ["Ga", 0.1664, 0.6652, 0.5548], ["Ga", 0.334, 0.001, 0.5548], ["Ga", 0.1674, 0.1672, 0.5558], ["Ga", 0.334, 0.4987, 0.5554], ["Ga", 0.501, 0.8324, 0.5553], ["Ga", 0.5011, 0.3339, 0.5558], ["Ga", 0.6669, 0.6666, 0.5563], ["Ga", 0.8333, 0.0002, 0.5559], ["Ga", 0.6671, 0.1679, 0.5557], ["Ga", 0.8331, 0.5, 0.5557], ["Ga", 0.9989, 0.8318, 0.5543], ["Ga", 0.0002, 0.3324, 0.5561], ["N", 0.0, 0.5, 0.5416], ["N", 0.1667, 0.8333, 0.5416], ["N", 0.0, 0.0, 0.5416], ["N", 0.1667, 0.3333, 0.5416], ["N", 0.3333, 0.6667, 0.5416], ["N", 0.3333, 0.1667, 0.5416], ["N", 0.5, 0.5, 0.5416], ["N", 0.6667, 0.8333, 0.5416], ["N", 0.5, 0.0, 0.5416], ["N", 0.6667, 0.3333, 0.5416], ["N", 0.8333, 0.6667, 0.5416], ["N", 0.8333, 0.1667, 0.5416], ["Ga", 0.0, 0.5, 0.4989], ["Ga", 0.1667, 0.8333, 0.4989], ["Ga", 0.0, 0.0, 0.4989], ["Ga", 0.1667, 0.3333, 0.4989], ["Ga", 0.3333, 0.6667, 0.4989], ["Ga", 0.3333, 0.1667, 0.4989], ["Ga", 0.5, 0.5, 0.4989], ["Ga", 0.6667, 0.8333, 0.4989], ["Ga", 0.5, 0.0, 0.4989], ["Ga", 0.6667, 0.3333, 0.4989], ["Ga", 0.8333, 0.6667, 0.4989], ["Ga", 0.8333, 0.1667, 0.4989], ["N", 0.1667, 0.6667, 0.4849], ["N", 0.3333, 1.0, 0.4849], ["N", 0.1667, 0.1667, 0.4849], ["N", 0.3333, 0.5, 0.4849], ["N", 0.5, 0.8333, 0.4849], ["N", 0.5, 0.3333, 0.4849], ["N", 0.6667, 0.6667, 0.4849], ["N", 0.8333, 1.0, 0.4849], ["N", 0.6667, 0.1667, 0.4849], ["N", 0.8333, 0.5, 0.4849], ["N", 0.0, 0.8333, 0.4849], ["N", 1.0, 0.3333, 0.4849], ["Ga", 0.1667, 0.6667, 0.4422], ["Ga", 0.3333, 1.0, 0.4422], ["Ga", 0.1667, 0.1667, 0.4422], ["Ga", 0.3333, 0.5, 0.4422], ["Ga", 0.5, 0.8333, 0.4422], ["Ga", 0.5, 0.3333, 0.4422], ["Ga", 0.6667, 0.6667, 0.4422], ["Ga", 0.8333, 1.0, 0.4422], ["Ga", 0.6667, 0.1667, 0.4422], ["Ga", 0.8333, 0.5, 0.4422], ["Ga", 0.0, 0.8333, 0.4422], ["Ga", 1.0, 0.3333, 0.4422], ["N", 0.0, 0.5, 0.4282], ["N", 0.1667, 0.8333, 0.4282], ["N", 0.0, 0.0, 0.4282], ["N", 0.1667, 0.3333, 0.4282], ["N", 0.3333, 0.6667, 0.4282], ["N", 0.3333, 0.1667, 0.4282], ["N", 0.5, 0.5, 0.4282], ["N", 0.6667, 0.8333, 0.4282], ["N", 0.5, 0.0, 0.4282], ["N", 0.6667, 0.3333, 0.4282], ["N", 0.8333, 0.6667, 0.4282], ["N", 0.8333, 0.1667, 0.4282], ["Ga", 0.0, 0.5, 0.3855], ["Ga", 0.1667, 0.8333, 0.3855], ["Ga", 0.0, 0.0, 0.3855], ["Ga", 0.1667, 0.3333, 0.3855], ["Ga", 0.3333, 0.6667, 0.3855], ["Ga", 0.3333, 0.1667, 0.3855], ["Ga", 0.5, 0.5, 0.3855], ["Ga", 0.6667, 0.8333, 0.3855], ["Ga", 0.5, 0.0, 0.3855], ["Ga", 0.6667, 0.3333, 0.3855], ["Ga", 0.8333, 0.6667, 0.3855], ["Ga", 0.8333, 0.1667, 0.3855], ["N", 0.1667, 0.6667, 0.3716], ["N", 0.3333, 1.0, 0.3716], ["N", 0.1667, 0.1667, 0.3716], ["N", 0.3333, 0.5, 0.3716], ["N", 0.5, 0.8333, 0.3716], ["N", 0.5, 0.3333, 0.3716], ["N", 0.6667, 0.6667, 0.3716], ["N", 0.8333, 1.0, 0.3716], ["N", 0.6667, 0.1667, 0.3716], ["N", 0.8333, 0.5, 0.3716], ["N", 0.0, 0.8333, 0.3716], ["N", 1.0, 0.3333, 0.3716], ["H", 0.3333, 1.0, 0.3493], ["H", 0.1667, 0.1667, 0.3493], ["H", 0.3333, 0.5, 0.3493], ["H", 0.5, 0.8333, 0.3493], ["H", 0.6667, 0.6667, 0.3493], ["H", 0.6667, 0.1667, 0.3493], ["H", 0.8333, 0.5, 0.3493], ["H", 0.0, 0.8333, 0.3493], ["H", 1.0, 0.3333, 0.3493], ["Ga", 0.9852, 0.4926, 0.9999], ["Ga", 0.1589, 0.8283, 0.0001], ["Ga", 0.9973, 0.9992, 0.0007], ["Ga", 0.1863, 0.342, 0.0002], ["Ga", 0.3388, 0.6727, 0.0009], ["Ga", 0.3309, 0.1643, 0.997], ["Ga", 0.4778, 0.4871, 0.0016], ["Ga", 0.6634, 0.8294, 0.9996], ["Ga", 0.4994, 0.0027, 0.0072], ["Ga", 0.6576, 0.3344, 0.0015], ["Ga", 0.8262, 0.6655, 0.0022], ["Ga", 0.8421, 0.1668, 0.995], ["N", 0.1605, 0.6604, 0.0127], ["N", 0.3287, 0.9966, 0.0139], ["N", 0.1654, 0.1644, 0.0129], ["N", 0.3311, 0.5108, 0.0178], ["N", 0.504, 0.8387, 0.0149], ["N", 0.4902, 0.3268, 0.0152], ["N", 0.6534, 0.6573, 0.0136], ["N", 0.8298, 0.9985, 0.0133], ["N", 0.6713, 0.1706, 0.0115], ["N", 0.8261, 0.4983, 0.0152], ["N", 0.9946, 0.8315, 0.0148], ["N", 0.0065, 0.3346, 0.0114], ["Ga", 0.1659, 0.6652, 0.0561], ["Ga", 0.331, 0.0001, 0.0571], ["Ga", 0.1669, 0.1665, 0.0562], ["Ga", 0.3329, 0.501, 0.0586], ["Ga", 0.5006, 0.8322, 0.0578], ["Ga", 0.4982, 0.3323, 0.0571], ["Ga", 0.6643, 0.6651, 0.0566], ["Ga", 0.833, 0.0003, 0.0561], ["Ga", 0.67, 0.1689, 0.0566], ["Ga", 0.8332, 0.5003, 0.0575], ["Ga", 0.9995, 0.8334, 0.0571], ["Ga", 0.0016, 0.3336, 0.0554], ["N", 0.0, 0.5, 0.0706], ["N", 0.1667, 0.8333, 0.0706], ["N", 0.0, 0.0, 0.0706], ["N", 0.1667, 0.3333, 0.0706], ["N", 0.3333, 0.6667, 0.0706], ["N", 0.3333, 0.1667, 0.0706], ["N", 0.5, 0.5, 0.0706], ["N", 0.6667, 0.8333, 0.0706], ["N", 0.5, 0.0, 0.0706], ["N", 0.6667, 0.3333, 0.0706], ["N", 0.8333, 0.6667, 0.0706], ["N", 0.8333, 0.1667, 0.0706], ["Ga", 0.0, 0.5, 0.1133], ["Ga", 0.1667, 0.8333, 0.1133], ["Ga", 0.0, 0.0, 0.1133], ["Ga", 0.1667, 0.3333, 0.1133], ["Ga", 0.3333, 0.6667, 0.1133], ["Ga", 0.3333, 0.1667, 0.1133], ["Ga", 0.5, 0.5, 0.1133], ["Ga", 0.6667, 0.8333, 0.1133], ["Ga", 0.5, 0.0, 0.1133], ["Ga", 0.6667, 0.3333, 0.1133], ["Ga", 0.8333, 0.6667, 0.1133], ["Ga", 0.8333, 0.1667, 0.1133], ["N", 0.1667, 0.6667, 0.1273], ["N", 0.3333, 1.0, 0.1273], ["N", 0.1667, 0.1667, 0.1273], ["N", 0.3333, 0.5, 0.1273], ["N", 0.5, 0.8333, 0.1273], ["N", 0.5, 0.3333, 0.1273], ["N", 0.6667, 0.6667, 0.1273], ["N", 0.8333, 1.0, 0.1273], ["N", 0.6667, 0.1667, 0.1273], ["N", 0.8333, 0.5, 0.1273], ["N", 0.0, 0.8333, 0.1273], ["N", 1.0, 0.3333, 0.1273], ["Ga", 0.1667, 0.6667, 0.17], ["Ga", 0.3333, 1.0, 0.17], ["Ga", 0.1667, 0.1667, 0.17], ["Ga", 0.3333, 0.5, 0.17], ["Ga", 0.5, 0.8333, 0.17], ["Ga", 0.5, 0.3333, 0.17], ["Ga", 0.6667, 0.6667, 0.17], ["Ga", 0.8333, 1.0, 0.17], ["Ga", 0.6667, 0.1667, 0.17], ["Ga", 0.8333, 0.5, 0.17], ["Ga", 0.0, 0.8333, 0.17], ["Ga", 1.0, 0.3333, 0.17], ["N", 0.0, 0.5, 0.184], ["N", 0.1667, 0.8333, 0.184], ["N", 0.0, 0.0, 0.184], ["N", 0.1667, 0.3333, 0.184], ["N", 0.3333, 0.6667, 0.184], ["N", 0.3333, 0.1667, 0.184], ["N", 0.5, 0.5, 0.184], ["N", 0.6667, 0.8333, 0.184], ["N", 0.5, 0.0, 0.184], ["N", 0.6667, 0.3333, 0.184], ["N", 0.8333, 0.6667, 0.184], ["N", 0.8333, 0.1667, 0.184], ["Ga", 0.0, 0.5, 0.2267], ["Ga", 0.1667, 0.8333, 0.2267], ["Ga", 0.0, 0.0, 0.2267], ["Ga", 0.1667, 0.3333, 0.2267], ["Ga", 0.3333, 0.6667, 0.2267], ["Ga", 0.3333, 0.1667, 0.2267], ["Ga", 0.5, 0.5, 0.2267], ["Ga", 0.6667, 0.8333, 0.2267], ["Ga", 0.5, 0.0, 0.2267], ["Ga", 0.6667, 0.3333, 0.2267], ["Ga", 0.8333, 0.6667, 0.2267], ["Ga", 0.8333, 0.1667, 0.2267], ["N", 0.1667, 0.6667, 0.2406], ["N", 0.3333, 1.0, 0.2406], ["N", 0.1667, 0.1667, 0.2406], ["N", 0.3333, 0.5, 0.2406], ["N", 0.5, 0.8333, 0.2406], ["N", 0.5, 0.3333, 0.2406], ["N", 0.6667, 0.6667, 0.2406], ["N", 0.8333, 1.0, 0.2406], ["N", 0.6667, 0.1667, 0.2406], ["N", 0.8333, 0.5, 0.2406], ["N", 0.0, 0.8333, 0.2406], ["N", 1.0, 0.3333, 0.2406], ["H", 0.3333, 1.0, 0.2629], ["H", 0.1667, 0.1667, 0.2629], ["H", 0.3333, 0.5, 0.2629], ["H", 0.5, 0.8333, 0.2629], ["H", 0.6667, 0.6667, 0.2629], ["H", 0.6667, 0.1667, 0.2629], ["H", 0.8333, 0.5, 0.2629], ["H", 0.0, 0.8333, 0.2629], ["H", 1.0, 0.3333, 0.2629], ["O", 0.3366, 0.3894, 0.9711], ["Ti", 0.308, 0.487, 0.6809], ["O", 0.6964, 0.8287, 0.7885], ["O", 0.192, 0.1821, 0.9071], ["O", 0.597, 0.1946, 0.839], ["O", 0.9323, 0.8081, 0.9102], ["O", 0.1415, 0.8057, 0.9611], ["Ti", 0.9305, 0.6602, 0.8202], ["La", 0.3661, 0.7031, 0.7377], ["O", 0.6761, 0.3697, 0.6548], ["Ti", 0.1285, 0.0763, 0.7321], ["Ti", 0.1857, 0.699, 0.7921], ["La", 0.2457, 0.8056, 0.8611], ["O", 0.8104, 0.6666, 0.9608], ["O", 0.4949, 0.5655, 0.7521], ["O", 0.5425, 0.5723, 0.8125], ["O", 0.3426, 0.8666, 0.8159], ["O", 0.3077, 0.6394, 0.651], ["O", 0.2337, 0.0059, 0.8733], ["O", 0.8587, 0.6782, 0.6543], ["O", 0.3919, 0.3776, 0.7019], ["La", 0.6278, 0.0632, 0.6911], ["O", 0.3084, 0.1513, 0.7413], ["Ti", 0.3251, 0.8061, 0.665], ["O", 0.8767, 0.1759, 0.9565], ["O", 0.7369, 0.0541, 0.8293], ["O", 0.0071, 0.6661, 0.696], ["Ti", 0.2567, 0.4819, 0.8819], ["La", 0.0053, 0.3363, 0.7452], ["O", 0.2112, 0.1555, 0.823], ["La", 0.9693, 0.1162, 0.6727], ["O", 0.3202, 0.6154, 0.8542], ["O", 0.5752, 0.9162, 0.742], ["O", 0.9898, 0.9771, 0.9597], ["O", 0.2409, 0.825, 0.7603], ["O", 0.0489, 0.921, 0.7058], ["O", 0.6932, 0.4851, 0.909], ["La", 0.6343, 0.5045, 0.8572], ["Ti", 0.2391, 0.1738, 0.8654], ["La", 0.2884, 0.0285, 0.7894], ["La", 0.5294, 0.7916, 0.8256], ["O", 0.7621, 0.7675, 0.74], ["O", 0.4777, 0.9579, 0.6497], ["O", 0.4195, 0.3075, 0.8722], ["O", 0.0723, 0.1913, 0.7176], ["O", 0.6642, 0.7466, 0.8666], ["O", 0.1087, 0.4513, 0.9039], ["O", 0.7851, 0.986, 0.7065], ["Ti", 0.497, 0.323, 0.6734], ["O", 0.5504, 0.3617, 0.7587], ["O", 0.0578, 0.9874, 0.7659], ["La", 0.7994, 0.2979, 0.8078], ["O", 0.4068, 0.5432, 0.9072], ["O", 0.9741, 0.4854, 0.6513], ["O", 0.5496, 0.2324, 0.7045], ["La", 0.1642, 0.6216, 0.9408], ["O", 0.7704, 0.185, 0.8874], ["La", 0.9764, 0.7309, 0.7463], ["Ti", 0.7792, 0.5016, 0.943], ["O", 0.7417, 0.518, 0.7122], ["O", 0.6951, 0.846, 0.6531], ["O", 0.7856, 0.9217, 0.911], ["O", 0.0185, 0.297, 0.8022], ["Ti", 0.6752, 0.3533, 0.7322], ["O", 0.2448, 0.3352, 0.7635], ["O", 0.9601, 0.0218, 0.8625], ["Ti", 0.8639, 0.484, 0.6792], ["O", 0.6319, 0.3702, 0.9626], ["O", 0.51, 0.9091, 0.8703], ["O", 0.291, 0.7984, 0.91], ["O", 0.374, 0.1853, 0.6523], ["O", 0.8395, 0.3441, 0.7037], ["Ti", 0.8391, 0.843, 0.9415], ["O", 0.1778, 0.8285, 0.6498], ["O", 0.0235, 0.9627, 0.6494], ["O", 0.7899, 0.4774, 0.8303], ["La", 0.6751, 0.6999, 0.6886], ["O", 0.8007, 0.153, 0.653], ["Ti", 0.6513, 0.6491, 0.7777], ["O", 0.1845, 0.3244, 0.8602], ["La", 0.2606, 0.4151, 0.8111], ["O", 0.0445, 0.562, 0.7681], ["O", 0.5039, 0.487, 0.6542], ["La", 0.5224, 0.7924, 0.9154], ["O", 0.3147, 0.6363, 0.7899], ["La", 0.9524, 0.189, 0.9108], ["Ti", 0.7441, 0.9321, 0.746], ["O", 0.9288, 0.4855, 0.9593], ["O", 0.3401, 0.1371, 0.9578], ["La", 0.1831, 0.9675, 0.9256], ["O", 0.1816, 0.34, 0.6541], ["O", 0.3746, 0.6962, 0.9616], ["O", 0.8095, 0.6359, 0.7858], ["O", 0.0767, 0.8127, 0.8003], ["La", 0.4226, 0.3431, 0.9278], ["Ti", 0.8519, 0.8526, 0.8771], ["Ti", 0.3983, 0.3688, 0.7429], ["O", 0.4558, 0.6538, 0.6954], ["La", 0.9502, 0.0579, 0.8087], ["O", 0.8925, 0.7367, 0.851], ["Ti", 0.6466, 0.0899, 0.8595], ["Ti", 0.0281, 0.8143, 0.6716], ["O", 0.0742, 0.6189, 0.8284], ["O", 0.1981, 0.4852, 0.7091], ["O", 0.6728, 0.8146, 0.9596], ["O", 0.7684, 0.3039, 0.7586], ["O", 0.3635, 0.8564, 0.7006], ["O", 0.8626, 0.0942, 0.7639]]}, "structure_after_r2scan": {"lattice_angstrom": [[9.567, 5.524, 0.0], [-9.567, 5.524, 0.0], [0.0, 0.0, 45.831]], "sites_fractional": [["Ga", 0.0011, 0.5004, 0.6123], ["Ga", 0.1682, 0.8333, 0.6084], ["Ga", 0.0016, 0.9949, 0.6104], ["Ga", 0.1724, 0.3362, 0.6127], ["Ga", 0.3351, 0.6617, 0.6097], ["Ga", 0.3406, 0.1708, 0.6134], ["Ga", 0.5049, 0.5004, 0.6135], ["Ga", 0.6692, 0.836, 0.615], ["Ga", 0.5001, 0.9965, 0.6104], ["Ga", 0.6711, 0.3378, 0.6125], ["Ga", 0.8363, 0.6679, 0.6129], ["Ga", 0.8313, 0.1665, 0.6146], ["N", 0.1686, 0.6657, 0.5973], ["N", 0.3353, 0.0027, 0.5979], ["N", 0.1707, 0.1664, 0.5992], ["N", 0.3386, 0.498, 0.5977], ["N", 0.5022, 0.831, 0.5975], ["N", 0.5042, 0.3355, 0.598], ["N", 0.67, 0.6688, 0.5994], ["N", 0.8366, 0.0022, 0.5989], ["N", 0.6666, 0.1673, 0.5991], ["N", 0.8357, 0.5025, 0.5978], ["N", 0.0011, 0.8303, 0.5967], ["N", 0.0017, 0.3325, 0.5993], ["Ga", 0.1664, 0.6656, 0.555], ["Ga", 0.3341, 0.0015, 0.5553], ["Ga", 0.1678, 0.1671, 0.5561], ["Ga", 0.3344, 0.4992, 0.5554], ["Ga", 0.5011, 0.8329, 0.5554], ["Ga", 0.5008, 0.3341, 0.5558], ["Ga", 0.667, 0.6672, 0.5566], ["Ga", 0.833, 0.0003, 0.5563], ["Ga", 0.6674, 0.1676, 0.5561], ["Ga", 0.8334, 0.5007, 0.5557], ["Ga", 0.999, 0.8323, 0.5547], ["Ga", 0.9999, 0.3327, 0.5564], ["N", 0.0, 0.5, 0.5416], ["N", 0.1667, 0.8333, 0.5416], ["N", 0.0, 0.0, 0.5416], ["N", 0.1667, 0.3333, 0.5416], ["N", 0.3333, 0.6667, 0.5416], ["N", 0.3333, 0.1667, 0.5416], ["N", 0.5, 0.5, 0.5416], ["N", 0.6667, 0.8333, 0.5416], ["N", 0.5, 0.0, 0.5416], ["N", 0.6667, 0.3333, 0.5416], ["N", 0.8333, 0.6667, 0.5416], ["N", 0.8333, 0.1667, 0.5416], ["Ga", 0.0, 0.5, 0.4989], ["Ga", 0.1667, 0.8333, 0.4989], ["Ga", 0.0, 0.0, 0.4989], ["Ga", 0.1667, 0.3333, 0.4989], ["Ga", 0.3333, 0.6667, 0.4989], ["Ga", 0.3333, 0.1667, 0.4989], ["Ga", 0.5, 0.5, 0.4989], ["Ga", 0.6667, 0.8333, 0.4989], ["Ga", 0.5, 0.0, 0.4989], ["Ga", 0.6667, 0.3333, 0.4989], ["Ga", 0.8333, 0.6667, 0.4989], ["Ga", 0.8333, 0.1667, 0.4989], ["N", 0.1667, 0.6667, 0.4849], ["N", 0.3333, 1.0, 0.4849], ["N", 0.1667, 0.1667, 0.4849], ["N", 0.3333, 0.5, 0.4849], ["N", 0.5, 0.8333, 0.4849], ["N", 0.5, 0.3333, 0.4849], ["N", 0.6667, 0.6667, 0.4849], ["N", 0.8333, 1.0, 0.4849], ["N", 0.6667, 0.1667, 0.4849], ["N", 0.8333, 0.5, 0.4849], ["N", 0.0, 0.8333, 0.4849], ["N", 1.0, 0.3333, 0.4849], ["Ga", 0.1667, 0.6667, 0.4422], ["Ga", 0.3333, 1.0, 0.4422], ["Ga", 0.1667, 0.1667, 0.4422], ["Ga", 0.3333, 0.5, 0.4422], ["Ga", 0.5, 0.8333, 0.4422], ["Ga", 0.5, 0.3333, 0.4422], ["Ga", 0.6667, 0.6667, 0.4422], ["Ga", 0.8333, 1.0, 0.4422], ["Ga", 0.6667, 0.1667, 0.4422], ["Ga", 0.8333, 0.5, 0.4422], ["Ga", 0.0, 0.8333, 0.4422], ["Ga", 1.0, 0.3333, 0.4422], ["N", 0.0, 0.5, 0.4282], ["N", 0.1667, 0.8333, 0.4282], ["N", 0.0, 0.0, 0.4282], ["N", 0.1667, 0.3333, 0.4282], ["N", 0.3333, 0.6667, 0.4282], ["N", 0.3333, 0.1667, 0.4282], ["N", 0.5, 0.5, 0.4282], ["N", 0.6667, 0.8333, 0.4282], ["N", 0.5, 0.0, 0.4282], ["N", 0.6667, 0.3333, 0.4282], ["N", 0.8333, 0.6667, 0.4282], ["N", 0.8333, 0.1667, 0.4282], ["Ga", 0.0, 0.5, 0.3855], ["Ga", 0.1667, 0.8333, 0.3855], ["Ga", 0.0, 0.0, 0.3855], ["Ga", 0.1667, 0.3333, 0.3855], ["Ga", 0.3333, 0.6667, 0.3855], ["Ga", 0.3333, 0.1667, 0.3855], ["Ga", 0.5, 0.5, 0.3855], ["Ga", 0.6667, 0.8333, 0.3855], ["Ga", 0.5, 0.0, 0.3855], ["Ga", 0.6667, 0.3333, 0.3855], ["Ga", 0.8333, 0.6667, 0.3855], ["Ga", 0.8333, 0.1667, 0.3855], ["N", 0.1667, 0.6667, 0.3716], ["N", 0.3333, 1.0, 0.3716], ["N", 0.1667, 0.1667, 0.3716], ["N", 0.3333, 0.5, 0.3716], ["N", 0.5, 0.8333, 0.3716], ["N", 0.5, 0.3333, 0.3716], ["N", 0.6667, 0.6667, 0.3716], ["N", 0.8333, 1.0, 0.3716], ["N", 0.6667, 0.1667, 0.3716], ["N", 0.8333, 0.5, 0.3716], ["N", 0.0, 0.8333, 0.3716], ["N", 1.0, 0.3333, 0.3716], ["H", 0.3333, 1.0, 0.3493], ["H", 0.1667, 0.1667, 0.3493], ["H", 0.3333, 0.5, 0.3493], ["H", 0.5, 0.8333, 0.3493], ["H", 0.6667, 0.6667, 0.3493], ["H", 0.6667, 0.1667, 0.3493], ["H", 0.8333, 0.5, 0.3493], ["H", 0.0, 0.8333, 0.3493], ["H", 1.0, 0.3333, 0.3493], ["Ga", 0.9867, 0.4944, 0.9994], ["Ga", 0.16, 0.829, 0.9998], ["Ga", 0.9988, 0.0005, 0.0003], ["Ga", 0.1871, 0.3426, 0.9998], ["Ga", 0.34, 0.6733, 0.0008], ["Ga", 0.3322, 0.1655, 0.9967], ["Ga", 0.4788, 0.4883, 0.0012], ["Ga", 0.6644, 0.8305, 0.999], ["Ga", 0.5002, 0.0033, 0.0065], ["Ga", 0.6589, 0.3363, 0.001], ["Ga", 0.8271, 0.6668, 0.0018], ["Ga", 0.8443, 0.1688, 0.9939], ["N", 0.1617, 0.6615, 0.0129], ["N", 0.3297, 0.9974, 0.0139], ["N", 0.1668, 0.1655, 0.013], ["N", 0.3321, 0.5109, 0.0179], ["N", 0.5055, 0.84, 0.015], ["N", 0.4916, 0.3281, 0.015], ["N", 0.6548, 0.6587, 0.0135], ["N", 0.8313, 0.0001, 0.013], ["N", 0.6723, 0.1719, 0.0112], ["N", 0.8272, 0.4998, 0.0151], ["N", 0.9955, 0.8325, 0.0146], ["N", 0.0072, 0.3358, 0.0113], ["Ga", 0.1658, 0.6652, 0.0558], ["Ga", 0.3312, 0.0001, 0.0568], ["Ga", 0.167, 0.1666, 0.0559], ["Ga", 0.3329, 0.501, 0.0584], ["Ga", 0.5009, 0.8325, 0.0575], ["Ga", 0.4983, 0.3324, 0.0568], ["Ga", 0.6643, 0.6652, 0.0563], ["Ga", 0.8331, 0.0006, 0.0556], ["Ga", 0.6702, 0.1691, 0.0561], ["Ga", 0.8332, 0.5005, 0.0571], ["Ga", 0.9995, 0.8336, 0.0568], ["Ga", 0.0018, 0.3338, 0.055], ["N", 0.0, 0.5, 0.0706], ["N", 0.1667, 0.8333, 0.0706], ["N", 0.0, 0.0, 0.0706], ["N", 0.1667, 0.3333, 0.0706], ["N", 0.3333, 0.6667, 0.0706], ["N", 0.3333, 0.1667, 0.0706], ["N", 0.5, 0.5, 0.0706], ["N", 0.6667, 0.8333, 0.0706], ["N", 0.5, 0.0, 0.0706], ["N", 0.6667, 0.3333, 0.0706], ["N", 0.8333, 0.6667, 0.0706], ["N", 0.8333, 0.1667, 0.0706], ["Ga", 0.0, 0.5, 0.1133], ["Ga", 0.1667, 0.8333, 0.1133], ["Ga", 0.0, 0.0, 0.1133], ["Ga", 0.1667, 0.3333, 0.1133], ["Ga", 0.3333, 0.6667, 0.1133], ["Ga", 0.3333, 0.1667, 0.1133], ["Ga", 0.5, 0.5, 0.1133], ["Ga", 0.6667, 0.8333, 0.1133], ["Ga", 0.5, 0.0, 0.1133], ["Ga", 0.6667, 0.3333, 0.1133], ["Ga", 0.8333, 0.6667, 0.1133], ["Ga", 0.8333, 0.1667, 0.1133], ["N", 0.1667, 0.6667, 0.1273], ["N", 0.3333, 1.0, 0.1273], ["N", 0.1667, 0.1667, 0.1273], ["N", 0.3333, 0.5, 0.1273], ["N", 0.5, 0.8333, 0.1273], ["N", 0.5, 0.3333, 0.1273], ["N", 0.6667, 0.6667, 0.1273], ["N", 0.8333, 1.0, 0.1273], ["N", 0.6667, 0.1667, 0.1273], ["N", 0.8333, 0.5, 0.1273], ["N", 0.0, 0.8333, 0.1273], ["N", 1.0, 0.3333, 0.1273], ["Ga", 0.1667, 0.6667, 0.17], ["Ga", 0.3333, 1.0, 0.17], ["Ga", 0.1667, 0.1667, 0.17], ["Ga", 0.3333, 0.5, 0.17], ["Ga", 0.5, 0.8333, 0.17], ["Ga", 0.5, 0.3333, 0.17], ["Ga", 0.6667, 0.6667, 0.17], ["Ga", 0.8333, 1.0, 0.17], ["Ga", 0.6667, 0.1667, 0.17], ["Ga", 0.8333, 0.5, 0.17], ["Ga", 0.0, 0.8333, 0.17], ["Ga", 1.0, 0.3333, 0.17], ["N", 0.0, 0.5, 0.184], ["N", 0.1667, 0.8333, 0.184], ["N", 0.0, 0.0, 0.184], ["N", 0.1667, 0.3333, 0.184], ["N", 0.3333, 0.6667, 0.184], ["N", 0.3333, 0.1667, 0.184], ["N", 0.5, 0.5, 0.184], ["N", 0.6667, 0.8333, 0.184], ["N", 0.5, 0.0, 0.184], ["N", 0.6667, 0.3333, 0.184], ["N", 0.8333, 0.6667, 0.184], ["N", 0.8333, 0.1667, 0.184], ["Ga", 0.0, 0.5, 0.2267], ["Ga", 0.1667, 0.8333, 0.2267], ["Ga", 0.0, 0.0, 0.2267], ["Ga", 0.1667, 0.3333, 0.2267], ["Ga", 0.3333, 0.6667, 0.2267], ["Ga", 0.3333, 0.1667, 0.2267], ["Ga", 0.5, 0.5, 0.2267], ["Ga", 0.6667, 0.8333, 0.2267], ["Ga", 0.5, 0.0, 0.2267], ["Ga", 0.6667, 0.3333, 0.2267], ["Ga", 0.8333, 0.6667, 0.2267], ["Ga", 0.8333, 0.1667, 0.2267], ["N", 0.1667, 0.6667, 0.2406], ["N", 0.3333, 1.0, 0.2406], ["N", 0.1667, 0.1667, 0.2406], ["N", 0.3333, 0.5, 0.2406], ["N", 0.5, 0.8333, 0.2406], ["N", 0.5, 0.3333, 0.2406], ["N", 0.6667, 0.6667, 0.2406], ["N", 0.8333, 1.0, 0.2406], ["N", 0.6667, 0.1667, 0.2406], ["N", 0.8333, 0.5, 0.2406], ["N", 0.0, 0.8333, 0.2406], ["N", 1.0, 0.3333, 0.2406], ["H", 0.3333, 1.0, 0.2629], ["H", 0.1667, 0.1667, 0.2629], ["H", 0.3333, 0.5, 0.2629], ["H", 0.5, 0.8333, 0.2629], ["H", 0.6667, 0.6667, 0.2629], ["H", 0.6667, 0.1667, 0.2629], ["H", 0.8333, 0.5, 0.2629], ["H", 0.0, 0.8333, 0.2629], ["H", 1.0, 0.3333, 0.2629], ["O", 0.3375, 0.3898, 0.9711], ["Ti", 0.3184, 0.4923, 0.6796], ["O", 0.7211, 0.8318, 0.7879], ["O", 0.1966, 0.1862, 0.9071], ["O", 0.5815, 0.191, 0.8353], ["O", 0.937, 0.8107, 0.9104], ["O", 0.1436, 0.8076, 0.9609], ["Ti", 0.9458, 0.6644, 0.8205], ["La", 0.364, 0.6876, 0.7386], ["O", 0.6825, 0.3715, 0.6525], ["Ti", 0.1652, 0.1003, 0.7343], ["Ti", 0.2176, 0.7256, 0.7934], ["La", 0.252, 0.8078, 0.8614], ["O", 0.8131, 0.6698, 0.9608], ["O", 0.5302, 0.6019, 0.7484], ["O", 0.5647, 0.5728, 0.8102], ["O", 0.3659, 0.8814, 0.818], ["O", 0.3088, 0.6401, 0.6501], ["O", 0.2421, 0.0145, 0.8719], ["O", 0.8623, 0.6881, 0.6537], ["O", 0.397, 0.3816, 0.7029], ["La", 0.6264, 0.0326, 0.691], ["O", 0.3405, 0.1954, 0.7504], ["Ti", 0.3186, 0.8005, 0.6654], ["O", 0.8803, 0.1813, 0.9555], ["O", 0.7306, 0.0552, 0.8281], ["O", 0.9862, 0.6853, 0.6982], ["Ti", 0.2567, 0.4789, 0.8827], ["La", 0.0153, 0.3495, 0.7454], ["O", 0.2185, 0.1723, 0.8231], ["La", 0.9967, 0.1417, 0.6756], ["O", 0.3291, 0.6142, 0.8553], ["O", 0.5872, 0.9023, 0.7385], ["O", 0.9953, 0.9805, 0.9596], ["O", 0.267, 0.8602, 0.7633], ["O", 0.103, 0.9584, 0.7054], ["O", 0.6991, 0.4895, 0.9088], ["La", 0.6445, 0.5028, 0.8556], ["Ti", 0.2443, 0.1819, 0.8658], ["La", 0.3132, 0.0508, 0.7958], ["La", 0.5459, 0.7925, 0.8252], ["O", 0.7987, 0.7784, 0.739], ["O", 0.4695, 0.9532, 0.65], ["O", 0.4229, 0.3195, 0.8723], ["O", 0.0924, 0.2028, 0.722], ["O", 0.6625, 0.7375, 0.8683], ["O", 0.1061, 0.4562, 0.9028], ["O", 0.8068, 0.9908, 0.7062], ["Ti", 0.5172, 0.3377, 0.6744], ["O", 0.5976, 0.4187, 0.7562], ["O", 0.0802, 0.0034, 0.7664], ["La", 0.7941, 0.2909, 0.8061], ["O", 0.4013, 0.5407, 0.9097], ["O", 0.9804, 0.507, 0.6514], ["O", 0.5598, 0.2214, 0.7053], ["La", 0.1705, 0.625, 0.9402], ["O", 0.7627, 0.1877, 0.8846], ["La", 0.0166, 0.7638, 0.7484], ["Ti", 0.7839, 0.5059, 0.9427], ["O", 0.6949, 0.494, 0.7], ["O", 0.6735, 0.8465, 0.6541], ["O", 0.7907, 0.9253, 0.9106], ["O", 0.0213, 0.3018, 0.8005], ["Ti", 0.6869, 0.3565, 0.7291], ["O", 0.2772, 0.4057, 0.7615], ["O", 0.9517, 0.0157, 0.8611], ["Ti", 0.8616, 0.5076, 0.6776], ["O", 0.6361, 0.3744, 0.9622], ["O", 0.514, 0.9088, 0.8703], ["O", 0.2952, 0.8054, 0.9103], ["O", 0.3879, 0.1982, 0.6529], ["O", 0.8602, 0.394, 0.707], ["Ti", 0.8437, 0.848, 0.9413], ["O", 0.1742, 0.8307, 0.6503], ["O", 0.0149, 0.9688, 0.6503], ["O", 0.8098, 0.4793, 0.8306], ["La", 0.6819, 0.7065, 0.6895], ["O", 0.816, 0.1581, 0.6546], ["Ti", 0.6741, 0.6489, 0.7762], ["O", 0.1738, 0.3205, 0.8611], ["La", 0.2553, 0.427, 0.8119], ["O", 0.0992, 0.59, 0.764], ["O", 0.5061, 0.4911, 0.6541], ["La", 0.5276, 0.7894, 0.9134], ["O", 0.3483, 0.6633, 0.7923], ["La", 0.9454, 0.1916, 0.9081], ["Ti", 0.7605, 0.9307, 0.7458], ["O", 0.9351, 0.4911, 0.9593], ["O", 0.3442, 0.1388, 0.9577], ["La", 0.1875, 0.9701, 0.9253], ["O", 0.1912, 0.3445, 0.6527], ["O", 0.3766, 0.6961, 0.9621], ["O", 0.8419, 0.6455, 0.7854], ["O", 0.1007, 0.83, 0.805], ["La", 0.4266, 0.3468, 0.9277], ["Ti", 0.8527, 0.848, 0.877], ["Ti", 0.4239, 0.4012, 0.7432], ["O", 0.458, 0.6573, 0.6946], ["La", 0.9556, 0.0608, 0.8082], ["O", 0.8953, 0.7332, 0.8513], ["Ti", 0.6357, 0.0897, 0.8574], ["Ti", 0.0366, 0.835, 0.6727], ["O", 0.095, 0.6238, 0.8263], ["O", 0.1974, 0.4836, 0.7059], ["O", 0.6762, 0.8178, 0.9593], ["O", 0.7666, 0.2968, 0.7574], ["O", 0.3556, 0.843, 0.7014], ["O", 0.8676, 0.0962, 0.7636]]}, "definitions": "The barrier for holes is the channel's valence edge less the insulator's, and that for electrons is the insulator's conduction edge less the channel's. By our own rule, the glass's valence edge passes over one filled level for every 20 anions, which in oxides usually puts it 0.2 to 0.7 eV under the highest, and with nitrogen can put it further. Its conduction edge passes over up to as many empty levels that are spread over fewer than ten atoms.", "run_times": ["r²SCAN and HSE06 on the channel's crystal (4 atoms): 11 s on 16 vCPUs (Intel Xeon).", "melt, quench and vibrations of the glass with PET-MAD, 6 runs (99 atoms): 1,944 to 2,293 s each on 4 vCPUs (AMD EPYC).", "r²SCAN relaxation of the glass in the DFT code, 6 runs (99 atoms): 175 to 718 s each on 16 vCPUs (AMD EPYC, Intel Xeon).", "levels of the glass in the DFT code, once with HSE06 and twice with dielectric-dependent PBE0, 6 runs (99 atoms): 275 to 429 s each on 16 vCPUs (AMD EPYC, Intel Xeon).", "melt and quench of the insulator on the channel with PET-MAD, 10 runs (276 atoms): 981 to 1,899 s each on 16 vCPUs (AMD EPYC).", "r²SCAN relaxation of the stack in the DFT code, 10 runs (366 atoms): 310 to 1,060 s each on 16 vCPUs (AMD EPYC, Intel Xeon)."]}